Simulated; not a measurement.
{"formula": "RbKOsCl6", "space_group": "P312", "property": "Bader charges", "method": {"name": "r²SCAN+rVV10, with Bader's analysis of the density", "program": "our DFT code", "known_error": "In our tests on over 100 crystals, our DFT code's and VASP's mean charges of an element differed by 0.01 e in the median, and by about 0.3 e at most, in perchlorates, where our DFT code's match a calculation with all the electrons."}, "notes": ["A Bader charge is not an oxidation state: in a salt it's usually smaller, and in an alloy it also counts how the atoms share the space.", "Our own script averages the atoms' charges, and gives any maximum of the density on a bond between two like atoms of a non-metal or metalloid to those atoms.", "The values leave out spin–orbit coupling.", "The remaining notes are on the crystal's structure and ground state.", "Without a U, the gap in r²SCAN+rVV10 of a compound with moments on an open d shell can be several times too narrow.", "The magnetic orders were compared without spin–orbit coupling, which is strong on Os, and can change which is lowest.", "r²SCAN+rVV10 can choose the wrong magnetic order, or give one to a crystal that really has none."], "caution": "The crystal's structure or ground state is in some doubt; see the notes after the results.", "values": {"mean_charges_e": {"Rb": 0.89, "K": 0.86, "Os": 1.56, "Cl": -0.55}, "mean_basin_volumes_Å3": {"Rb": 29.1, "K": 21.3, "Os": 13.8, "Cl": 32.9}}, "structure": {"cell": {"a": 7.312, "c": 6.215}, "sites": [["Rb", "1a", 0, 0, 0], ["K", "1d", "1/3", "2/3", 0.5], ["Os", "1f", "2/3", "1/3", 0.5], ["Cl", "6l", 0.407, 0.0726, 0.7197]], "relaxed_in": "r²SCAN+rVV10", "starting_structure": "a calculated one from the Alexandria database"}, "ground_state": {"method": "r²SCAN+rVV10", "program": "our DFT code", "energy_above_hull_meV_per_atom": 114, "magnetic_order": "antiferromagnetic"}, "notes_on_the_results": {"notes": ["The basins leave out 9% of the cell, where the density is under 0.001 electrons per bohr³.", "The remaining notes are on the crystal's structure and ground state.", "In its magnetic order, a distortion strains the crystal by up to 1.4% and shifts atoms by up to 0.10 Å, which is averaged out in the structure that is given.", "By the formula's charges, its Os has four 5d electrons, and in an octahedron spin–orbit coupling usually leaves such an ion with no moment (J = 0). So the real crystal may well have no moments on Os, and no order of them. In our tests K₂OsBr₆ and Ba₂YIrO₆ kept their moments even with the coupling, though both are really non-magnetic (Warzanowski et al., doi:10.1103/PhysRevB.108.125120, 2023; and Hammerath et al., arXiv:1707.06027, 2017)."]}, "run_times": {"this_property": ["Our DFT code, r²SCAN+rVV10 single point with Bader charges (18 atoms, 75 k-points, spin-polarised): 82 s on 16 vCPUs (Intel Xeon)."]}}